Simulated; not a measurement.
{"formula": "Co0.733Rh0.267Al", "space_group": "Pm-3m", "property": "random alloy", "of": {"alloy": "Co1-xRhxAl", "x": 0.267}, "method": {"name": "r²SCAN on a special quasirandom cell of 60 atoms, at 0 K and without the entropy of mixing", "program": "The DFT code, and icet 4.0 for the arrangement", "known_error": "We have no test on such alloys, and in our tests on eight alloys of two metals, the mixing energy missed the measured or fitted one by 17 meV per atom on average, and by 48 in Cu–Au."}, "notes": ["The cell's spins were started in the antiferromagnetic order that was found for CoAl. No other start was tried, so a lower state may exist, and a real alloy's spins may be disordered. The mixing energy is taken from each end member's own lowest state, which for RhAl has no moments.", "In our tests on metals, r²SCAN made strong magnets' moments 14% too large on average, and gave moments to many that have no magnetic order, which can also shift a mixing energy.", "The distances are means over each shared site's 8 nearest atoms.", "The formation energy is relative to ferromagnetic fcc Co (lower in r²SCAN than its usual form), fcc Rh and fcc Al.", "r²SCAN puts the magnetic metals Cr, Fe and Co too low in energy beside many of their compounds, so one that has been made can seem unstable, most of all where that element is among its competing phases. In our tests, the formation energies of CoSb, Co₂P, Zr₂Co, HfCo₂, FeGe, FeSi and Cr₃Si lay about 0.1 to 0.2 eV per atom above measured ones, but those of Pt's alloys with Cr or Fe (CrPt₃, FePt, FePt₃ and Fe₃Pt) lay about as far below."], "values": {"mixing_energy_meV_per_atom": 16.1, "interaction_parameter_eV_per_shared_site": 0.165, "formation_energy_eV_per_atom": -0.689, "net_spin_moment_μB_per_atom": 0.0, "mean_sizes_of_spin_moments_in_atomic_spheres_μB": {"Co": 0.68, "Rh": 0.07}, "density_g_per_cm3": 6.78, "volume_Å3_per_atom": 11.95, "volume_above_vegards_law_percent": 0.9, "mean_nearest_neighbour_distances_Å": {"Co–Al": 2.48, "Rh–Al": 2.53}}, "structure": {"cell": {"a": 2.881}, "sites": [[{"Co": 0.733, "Rh": 0.267}, "1a", 0, 0, 0], ["Al", "1b", 0.5, 0.5, 0.5]], "relaxed_in": "r²SCAN", "starting_structure": "one between the relaxed CoAl and RhAl, both begun in the structure of CoAl, which is a calculated one from the Materials Project"}, "ground_state": {"method": "r²SCAN", "program": "dft", "energy_above_hull_meV_per_atom": 16}, "notes_on_the_results": {"notes": ["The mixing energy takes the end members on the cell's own k-points, and would be 15.9 meV per atom with them on their usual meshes. In our tests on small cells of metals, the k-points left errors of up to 4 meV per atom in the mixing energy.", "The structure is the supercell's average, in CoAl's symmetry, and the atoms lie up to 0.09 Å from its sites. A learned potential took the relaxation's first steps, and DFT finished it."]}, "run_times": {"this_property": ["r²SCAN single point, 8 runs: from 2 s (2 atoms, 500 k-points, spin-polarised) to 9 s (4 atoms, 1,728 k-points, spin-polarised, light settings) on 4 vCPUs, summing to 44 s.", "r²SCAN relaxation, 5 runs (spin-polarised): from 8 s (2 atoms, 4,000 k-points, 6 steps) to 39 s (4 atoms, 5,488 k-points, 5 steps) on 4 vCPUs, summing to 82 s.", "r²SCAN single point with band energies (4 atoms, 5,488 k-points, bands at 405 k-points, spin-polarised): 30 s on 4 vCPUs (Intel Xeon Platinum 8259CL).", "The learned potential PET-MAD, first guess at the structure, which DFT may not use (2 atoms): 10 s on 4 vCPUs (AMD EPYC).", "r²SCAN single point, 5 runs (2 atoms): from 4 s (2,916 k-points, light settings) to 30 s (4,320 k-points) on 4 vCPUs, summing to 49 s.", "r²SCAN single point, 2 runs (spin-polarised): 23 s (4 atoms, 2,160 k-points) and 7.5 min (60 atoms, 144 k-points) on 16 vCPUs (AMD EPYC).", "r²SCAN relaxation, 2 runs (2 atoms): 7 s (3,456 k-points, 5 steps) and 8 s (8,788 k-points, 3 steps) on 4 vCPUs.", "r²SCAN relaxation (60 atoms, 60 k-points, spin-polarised, 5 steps): 5.5 min on 16 vCPUs (AMD EPYC).", "r²SCAN single point with band energies (2 atoms, 13×13×13 k-mesh, bands at 288 k-points): 6 s on 4 vCPUs (AMD EPYC).", "The learned potential PET-OMat, relaxations of the shaken end members, with the choice of their supercell (60 atoms): 25 s on 4 vCPUs (AMD EPYC).", "icet and the learned potential PET-OMat, search for a special quasirandom structure, and its relaxation to start DFT from (60 atoms): 25 s on 4 vCPUs (AMD EPYC).", "Together these used 3.9 vCPU-hours.", "Its runs, timed or not, include those on its pure end members."]}}